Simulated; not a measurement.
{"formula": "CsTi(SO4)2", "space_group": "P-1", "property": "magnetic ground state among collinear orders", "method": {"name": "r²SCAN+U (U = 1.4 eV on Ti)", "program": "dft", "known_error": "On oxides and halides with a U in our tests, it told rightly whether a magnet has a net moment or is an antiferromagnet in 158 of 184, missed measured ordered moments by 0.3 μB on average, and gave an order to 10 of 11 that really have none. Its competing phases and elements may have used any of our builds. Put on one zero, their energies agreed within 0.13 meV per atom in nine of ten, but about one magnetic run in fifty ended in another state."}, "notes": ["The moments are spins alone, and a site's is that within a sphere whose radius is about 0.4 of its atom's shortest bond.", "A U can give moments to a compound with one d electron that really has none, as it does the metal SrVO₃, and VO₂, whose ions really pair.", "With a U, an order of the d orbitals can distort a crystal far more than it really does."], "caution": "Some of these results are doubtful; see the notes after them.", "values": {"magnetic_order": "ferromagnetic", "kind_of_order_is_decided_in_this_method": false, "net_moment_μB_per_formula_unit": 1.0, "magnetisation_T": 0.062, "site_moments_μB": {"Ti": 0.73}, "list_of_orders": [{"order": "parallel spins", "energy_meV_per_magnetic_atom": 0}, {"order": "spins opposed in none of the Ti–Ti pairs at 4.96 Å and all at 8.82 Å", "energy_meV_per_magnetic_atom": 0.0}, {"order": "spins opposed in half of the Ti–Ti pairs at 4.96 Å and none at 8.82 Å", "energy_meV_per_magnetic_atom": 0.9}, {"order": "spins opposed in half of the Ti–Ti pairs at 4.96 Å and all at 8.82 Å", "energy_meV_per_magnetic_atom": 0.9}, {"order": "spins opposed in all of the Ti–Ti pairs at 4.96 Å and none at 8.82 Å", "energy_meV_per_magnetic_atom": 1.0}]}, "structure": {"cell": {"a": 4.956, "b": 4.969, "c": 8.821, "alpha": 89.94, "beta": 89.53, "gamma": 60.67}, "sites": [["Cs", "1a", 0, 0, 0], ["Ti", "1b", 0, 0, 0.5], ["S", "2i", 0.3411, 0.3305, 0.3048], ["O", "2i", 0.0927, 0.2709, 0.365], ["O", "2i", 0.2945, 0.6268, 0.3669], ["O", "2i", 0.3304, 0.3393, 0.1404], ["O", "2i", 0.3541, 0.9235, 0.645]], "relaxed_in": "r²SCAN+U (U = 1.4 eV on Ti)", "starting_structure": "a calculated one, made by putting other elements into a structure from the Materials Project or the Crystallography Open Database and relaxing it with the learned potential PET-OMat"}, "ground_state": {"method": "r²SCAN+U", "program": "dft", "energy_above_hull_meV_per_atom": 0}, "notes_on_the_results": {"notes": ["By their coarse meshes of k-points, the list's energies can be several meV off.", "The crystal's relaxation began in space group P-3 with 12 atoms in the primitive cell, and didn't keep that symmetry.", "The magnetic order is undecided, since the lowest states are too close to rank with confidence. One of them has opposed spins and no net moment, and the values are for another.", "This is the lowest state found from ten collinear starts. The list's distances and energies, per Ti, are from rougher runs with fewer k-points, on the structure relaxed from parallel spins. With the full k-points, and relaxed only where that promised a gain, the best other state lies within 0.1 meV per Ti of it. In the rougher runs, an opposed order at +1.0 meV per Ti has a gap in r²SCAN+U that is 0.10 eV wider than parallel spins'. The list leaves out further states, from +1.0 up.", "The electrons with a U may settle in several states, and this is the lowest that a search found in this cell. The orbitals with a U have less symmetry than the starting structure, and the atoms were free to follow. A run that starts from free atoms' orbitals, with high parallel spins, ends instead in a metal. That lies 31 meV per atom above the lowest state that a search of the orbitals finds, with both on a starting guess that a learned potential had relaxed and DFT hadn't."]}}